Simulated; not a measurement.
{"series": "Responses to fields and strains: HfO2 with n Zr on cation sites, in a cell of 32 formula units, with the dopants filling adjacent cation planes in turn, normal to the polar phase's b axis, stress-free", "what_changes": "the number n", "about": "These values are gathered from the members' own records, and the series may have further members that aren't given here. A pair of members is compared in the methods that have both. The methods disagree on it if two put it in opposite orders, each by more than any stated margin, and it's otherwise too close to tell if one is within that margin. Signs are counted likewise. A percentage is null where the mean size is within the margin. Agreement between methods doesn't show that they're right.", "quantities": [{"quantity": "the polar phase's mean static permittivity", "methods_and_checks": ["DFT, for one domain at 0 K, from structures that the learned potential PET-MAD proposed. Each functional has its own relaxations. Against measurements, the static permittivity of stress-free cells in r²SCAN+rVV10 had errors of −31 to +145% (8 values) in HfO2 and its alloys and −11 to +27% (6 values) in ZrO2 and its alloys."], "members": [{"member": "n = 0 (Hf32O64)", "r²SCAN+rVV10": 20.9, "r²SCAN": 21.6, "PBEsol": 22.3, "LDA": 21.1, "HSE06": 20.8}, {"member": "n = 8 (Hf24Zr8O64)", "r²SCAN+rVV10": 21.9, "r²SCAN": 22.6, "PBEsol": 23.2, "LDA": 21.9, "HSE06": 21.7}, {"member": "n = 16 (Hf16Zr16O64)", "r²SCAN+rVV10": 22.9, "r²SCAN": 23.7, "PBEsol": 24.3, "LDA": 22.8, "HSE06": 22.7}, {"member": "n = 24 (Zr24Hf8O64)", "r²SCAN+rVV10": 23.9, "r²SCAN": 24.7, "PBEsol": 25.3, "LDA": 23.6, "HSE06": 23.7}], "agreement": {"margin": 0.2, "all methods": {"on_each_member's_sign": {"agree": 4, "disagree": 0}, "on_each_pair's_order": {"agree": 6, "disagree": 0}}, "r²SCAN against r²SCAN+rVV10": {"on_each_member's_sign": {"agree": 4, "disagree": 0}, "on_each_pair's_order": {"agree": 6, "disagree": 0}, "mean_difference": 0.75, "mean_absolute_difference_as_percent_of_the_mean_size": 3.3, "mean_absolute_difference_in_changes_between_members_as_percent_of_their_mean_size": 4.0}, "PBEsol against r²SCAN+rVV10": {"on_each_member's_sign": {"agree": 4, "disagree": 0}, "on_each_pair's_order": {"agree": 6, "disagree": 0}, "mean_difference": 1.38, "mean_absolute_difference_as_percent_of_the_mean_size": 6.1, "mean_absolute_difference_in_changes_between_members_as_percent_of_their_mean_size": 3.0}, "LDA against r²SCAN+rVV10": {"on_each_member's_sign": {"agree": 4, "disagree": 0}, "on_each_pair's_order": {"agree": 6, "disagree": 0}, "mean_difference": -0.05, "mean_absolute_difference_as_percent_of_the_mean_size": 0.7, "mean_absolute_difference_in_changes_between_members_as_percent_of_their_mean_size": 16.0}, "HSE06 against r²SCAN+rVV10": {"on_each_member's_sign": {"agree": 4, "disagree": 0}, "on_each_pair's_order": {"agree": 6, "disagree": 0}, "mean_difference": -0.175, "mean_absolute_difference_as_percent_of_the_mean_size": 0.8, "mean_absolute_difference_in_changes_between_members_as_percent_of_their_mean_size": 3.0}}}, {"quantity": "the polar phase's e33, in C/m²", "methods_and_checks": ["DFT, for one domain at 0 K, from structures that the learned potential PET-MAD proposed. Each functional has its own relaxations. Signs are for an axis along the polarisation, as counted from the fluorite structure. This quantity wasn't checked against measurements in HfO2 or ZrO2."], "members": [{"member": "n = 0 (Hf32O64)", "r²SCAN+rVV10": -1.4, "r²SCAN": -1.27, "PBEsol": -1.34, "LDA": -1.47, "HSE06": -1.3}, {"member": "n = 8 (Hf24Zr8O64)", "r²SCAN+rVV10": -1.47, "r²SCAN": -1.33, "PBEsol": -1.39, "LDA": -1.55, "HSE06": -1.32}, {"member": "n = 16 (Hf16Zr16O64)", "r²SCAN+rVV10": -1.53, "r²SCAN": -1.38, "PBEsol": -1.45, "LDA": -1.62, "HSE06": -1.35}, {"member": "n = 24 (Zr24Hf8O64)", "r²SCAN+rVV10": -1.6, "r²SCAN": -1.44, "PBEsol": -1.51, "LDA": -1.71, "HSE06": -1.38}], "agreement": {"margin": 0.015, "all methods": {"on_each_member's_sign": {"agree": 4, "disagree": 0}, "on_each_pair's_order": {"agree": 6, "disagree": 0}}, "r²SCAN against r²SCAN+rVV10": {"on_each_member's_sign": {"agree": 4, "disagree": 0}, "on_each_pair's_order": {"agree": 6, "disagree": 0}, "mean_difference": 0.145, "mean_absolute_difference_as_percent_of_the_mean_size": 9.7, "mean_absolute_difference_in_changes_between_members_as_percent_of_their_mean_size": 15.2}, "PBEsol against r²SCAN+rVV10": {"on_each_member's_sign": {"agree": 4, "disagree": 0}, "on_each_pair's_order": {"agree": 6, "disagree": 0}, "mean_difference": 0.0775, "mean_absolute_difference_as_percent_of_the_mean_size": 5.2, "mean_absolute_difference_in_changes_between_members_as_percent_of_their_mean_size": 13.6}, "LDA against r²SCAN+rVV10": {"on_each_member's_sign": {"agree": 4, "disagree": 0}, "on_each_pair's_order": {"agree": 6, "disagree": 0}, "mean_difference": -0.0875, "mean_absolute_difference_as_percent_of_the_mean_size": 5.8, "mean_absolute_difference_in_changes_between_members_as_percent_of_their_mean_size": 19.7}, "HSE06 against r²SCAN+rVV10": {"on_each_member's_sign": {"agree": 4, "disagree": 0}, "on_each_pair's_order": {"agree": 6, "disagree": 0}, "mean_difference": 0.162, "mean_absolute_difference_as_percent_of_the_mean_size": 10.8, "mean_absolute_difference_in_changes_between_members_as_percent_of_their_mean_size": 59.1}}}, {"quantity": "the polar phase's d33 with its plane clamped, in pm/V", "methods_and_checks": ["DFT, for one domain at 0 K, from structures that the learned potential PET-MAD proposed. Each functional has its own relaxations. Signs are for an axis along the polarisation, as counted from the fluorite structure. This quantity wasn't checked against measurements in HfO2 or ZrO2."], "members": [{"member": "n = 0 (Hf32O64)", "r²SCAN+rVV10": -3.42, "r²SCAN": -3.1, "PBEsol": -3.42, "LDA": -3.64, "HSE06": -3.11}, {"member": "n = 8 (Hf24Zr8O64)", "r²SCAN+rVV10": -3.69, "r²SCAN": -3.32, "PBEsol": -3.64, "LDA": -3.93, "HSE06": -3.22}, {"member": "n = 16 (Hf16Zr16O64)", "r²SCAN+rVV10": -3.91, "r²SCAN": -3.5, "PBEsol": -3.83, "LDA": -4.18, "HSE06": -3.32}, {"member": "n = 24 (Zr24Hf8O64)", "r²SCAN+rVV10": -4.2, "r²SCAN": -3.73, "PBEsol": -4.08, "LDA": -4.5, "HSE06": -3.45}], "agreement": {"margin": 0.05, "all methods": {"on_each_member's_sign": {"agree": 4, "disagree": 0}, "on_each_pair's_order": {"agree": 6, "disagree": 0}}, "r²SCAN against r²SCAN+rVV10": {"on_each_member's_sign": {"agree": 4, "disagree": 0}, "on_each_pair's_order": {"agree": 6, "disagree": 0}, "mean_difference": 0.393, "mean_absolute_difference_as_percent_of_the_mean_size": 10.3, "mean_absolute_difference_in_changes_between_members_as_percent_of_their_mean_size": 19.1}, "PBEsol against r²SCAN+rVV10": {"on_each_member's_sign": {"agree": 4, "disagree": 0}, "on_each_pair's_order": {"agree": 6, "disagree": 0}, "mean_difference": 0.0625, "mean_absolute_difference_as_percent_of_the_mean_size": 1.6, "mean_absolute_difference_in_changes_between_members_as_percent_of_their_mean_size": 15.2}, "LDA against r²SCAN+rVV10": {"on_each_member's_sign": {"agree": 4, "disagree": 0}, "on_each_pair's_order": {"agree": 6, "disagree": 0}, "mean_difference": -0.257, "mean_absolute_difference_as_percent_of_the_mean_size": 6.8, "mean_absolute_difference_in_changes_between_members_as_percent_of_their_mean_size": 10.5}, "HSE06 against r²SCAN+rVV10": {"on_each_member's_sign": {"agree": 4, "disagree": 0}, "on_each_pair's_order": {"agree": 6, "disagree": 0}, "mean_difference": 0.53, "mean_absolute_difference_as_percent_of_the_mean_size": 13.9, "mean_absolute_difference_in_changes_between_members_as_percent_of_their_mean_size": 56.2}}}, {"quantity": "the tetragonal phase's mean static permittivity", "methods_and_checks": ["DFT, for one domain at 0 K, from structures that the learned potential PET-MAD proposed. Each functional has its own relaxations. Against measurements, the static permittivity of stress-free cells in r²SCAN+rVV10 had errors of −31 to +145% (8 values) in HfO2 and its alloys and −11 to +27% (6 values) in ZrO2 and its alloys."], "members": [{"member": "n = 0 (Hf32O64)", "r²SCAN+rVV10": 79.6, "r²SCAN": 122.1, "PBEsol": 85.4, "LDA": 56.2, "HSE06": 81.3}, {"member": "n = 8 (Hf24Zr8O64)", "r²SCAN+rVV10": 69.3, "r²SCAN": 95.3, "PBEsol": 73.2, "LDA": 51.0, "HSE06": 71.0}, {"member": "n = 16 (Hf16Zr16O64)", "r²SCAN+rVV10": 60.4, "r²SCAN": 77.6, "PBEsol": 63.8, "LDA": 46.6, "HSE06": 63.2}, {"member": "n = 24 (Zr24Hf8O64)", "r²SCAN+rVV10": 54.1, "r²SCAN": 65.8, "PBEsol": 57.0, "LDA": 43.1, "HSE06": 57.1}], "agreement": {"margin": 0.6, "all methods": {"on_each_member's_sign": {"agree": 4, "disagree": 0}, "on_each_pair's_order": {"agree": 6, "disagree": 0}}, "r²SCAN against r²SCAN+rVV10": {"on_each_member's_sign": {"agree": 4, "disagree": 0}, "on_each_pair's_order": {"agree": 6, "disagree": 0}, "mean_difference": 24.3, "mean_absolute_difference_as_percent_of_the_mean_size": 37.0, "mean_absolute_difference_in_changes_between_members_as_percent_of_their_mean_size": 118.5}, "PBEsol against r²SCAN+rVV10": {"on_each_member's_sign": {"agree": 4, "disagree": 0}, "on_each_pair's_order": {"agree": 6, "disagree": 0}, "mean_difference": 4.0, "mean_absolute_difference_as_percent_of_the_mean_size": 6.1, "mean_absolute_difference_in_changes_between_members_as_percent_of_their_mean_size": 10.8}, "LDA against r²SCAN+rVV10": {"on_each_member's_sign": {"agree": 4, "disagree": 0}, "on_each_pair's_order": {"agree": 6, "disagree": 0}, "mean_difference": -16.6, "mean_absolute_difference_as_percent_of_the_mean_size": 25.2, "mean_absolute_difference_in_changes_between_members_as_percent_of_their_mean_size": 48.8}, "HSE06 against r²SCAN+rVV10": {"on_each_member's_sign": {"agree": 4, "disagree": 0}, "on_each_pair's_order": {"agree": 6, "disagree": 0}, "mean_difference": 2.3, "mean_absolute_difference_as_percent_of_the_mean_size": 3.5, "mean_absolute_difference_in_changes_between_members_as_percent_of_their_mean_size": 5.9}}}, {"quantity": "the monoclinic phase's mean static permittivity", "methods_and_checks": ["DFT, for one domain at 0 K, from structures that the learned potential PET-MAD proposed. Each functional has its own relaxations. Against measurements, the static permittivity of stress-free cells in r²SCAN+rVV10 had errors of −31 to +145% (8 values) in HfO2 and its alloys and −11 to +27% (6 values) in ZrO2 and its alloys."], "members": [{"member": "n = 0 (Hf32O64)", "r²SCAN+rVV10": 17.3, "r²SCAN": 17.6, "PBEsol": 18.2, "LDA": 17.5, "HSE06": 17.0}, {"member": "n = 8 (Hf24Zr8O64)", "r²SCAN+rVV10": 17.9, "r²SCAN": 18.2, "PBEsol": 18.8, "LDA": 18.0, "HSE06": 17.5}, {"member": "n = 16 (Hf16Zr16O64)", "r²SCAN+rVV10": 18.5, "r²SCAN": 18.8, "PBEsol": 19.4, "LDA": 18.5, "HSE06": 18.1}, {"member": "n = 24 (Zr24Hf8O64)", "r²SCAN+rVV10": 19.1, "r²SCAN": 19.5, "PBEsol": 20.0, "LDA": 19.0, "HSE06": 18.6}], "agreement": {"margin": 0.2, "all methods": {"on_each_member's_sign": {"agree": 4, "disagree": 0}, "on_each_pair's_order": {"agree": 6, "disagree": 0}}, "r²SCAN against r²SCAN+rVV10": {"on_each_member's_sign": {"agree": 4, "disagree": 0}, "on_each_pair's_order": {"agree": 6, "disagree": 0}, "mean_difference": 0.325, "mean_absolute_difference_as_percent_of_the_mean_size": 1.8, "mean_absolute_difference_in_changes_between_members_as_percent_of_their_mean_size": 5.0}, "PBEsol against r²SCAN+rVV10": {"on_each_member's_sign": {"agree": 4, "disagree": 0}, "on_each_pair's_order": {"agree": 6, "disagree": 0}, "mean_difference": 0.9, "mean_absolute_difference_as_percent_of_the_mean_size": 4.9, "mean_absolute_difference_in_changes_between_members_as_percent_of_their_mean_size": 0.0}, "LDA against r²SCAN+rVV10": {"on_each_member's_sign": {"agree": 4, "disagree": 0}, "on_each_pair's_order": {"agree": 6, "disagree": 0}, "mean_difference": 0.05, "mean_absolute_difference_as_percent_of_the_mean_size": 0.5, "mean_absolute_difference_in_changes_between_members_as_percent_of_their_mean_size": 16.7}, "HSE06 against r²SCAN+rVV10": {"on_each_member's_sign": {"agree": 4, "disagree": 0}, "on_each_pair's_order": {"agree": 6, "disagree": 0}, "mean_difference": -0.4, "mean_absolute_difference_as_percent_of_the_mean_size": 2.2, "mean_absolute_difference_in_changes_between_members_as_percent_of_their_mean_size": 10.0}}}]}